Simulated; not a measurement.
{"reaction": "[VO(OH)₃] + C₂H₂O₄ ⇌ [VO(C₂O₄)(OH)(H₂O)₂]", "what": "Exchange of hydroxide, oxide or water for C₂H₂O₄, to give V(V) with 1 × oxalate, at a net charge of 0", "ligand": {"name": "oxalate", "as_a_neutral_molecule": "C₂H₂O₄", "SMILES_without_its_movable_protons,_and_with_its_donors_numbered": "[O-:1]C(=[O:2])C([O-:3])=[O:4]"}, "about": "An equilibrium in water at 25 °C and infinite dilution, of the sort that decides what wet etches, cleans and polishes dissolve and keep in solution. A complex here has one central atom, and is given in its lowest form found, with whatever number of bound waters that has. Ions and ligands are crossed to fill series, so many of these species would really precipitate, polymerise or react further, or form too slowly to be seen, and none of that is considered.", "series": ["Exchange of hydroxide, oxide or water for C₂H₂O₄, to give M(V) with 1 × oxalate, at a net charge of 0", "Exchange of hydroxide, oxide or water for L, with a charge of 0, to give V(V) with 1 × L, at a net charge of 0", "Exchange of hydroxide, oxide or water for C₂H₂O₄, to give V(V) with n × oxalate, at a net charge of 0", "Exchange of hydroxide, oxide or water for C₂H₂O₄, to give V(V) with 1 × oxalate, at a net charge of q"], "method": {"solvent": "There are two models of the water, both inside a continuum. The fuller one gives each solute 12 explicit outer waters, beyond any that are bound to its centre. The other has no outer waters. The continuum has no hydrogen bonds, and hydrates small or highly charged ions too weakly, so without outer waters a reaction that neutralises charge is often too favourable by many powers of ten.", "structures": "The learned potential OrbMol-v2, with a cheap continuum and corrections from DFT, searched the number of bound waters, the donors, the protons' places, the shape and the conformation. The lowest forms were then relaxed in B3LYP-D4 by PySCF, in C-PCM water with SMD's radii, with def2-SVP on H to F, def2-TZVP on heavier atoms (less the main groups' f functions), and diffuse functions on N, chalcogens and halogens. They were ranked by their free energy in ωB97M-V, the main method, less 8 kJ/mol for each bound water, which is our estimate of its gain from outer waters. The lowest was given outer waters, as were any close second and any likely form with one or two more bound waters, which may last only among outer ones. The lowest of those was then taken, by that method and the potential's vibrations, or by DFT's own where those were in doubt. It's used in every method. The model with no outer waters uses the form from which that cluster was begun, which needn't be its own lowest. Except under its clusters, a species is described below as it is with no outer waters.", "outer_waters": "The learned potential searched about 250 arrangements of the outer waters on that form, and B3LYP-D4 relaxed the whole of the likeliest cluster in which the solute keeps its protons and ligands. Its vibrations are from one-sided differences of DFT's forces, less the potential's estimate of their anharmonic error. A solute X has the chemical potential of X(H₂O)₁₂, less that of (H₂O)₁₂ at a twelfth of the liquid's concentration. One minimum so stands for the liquid's many arrangements. Bound waters may come off as it relaxes, which leaves more than 12 outer ones, and those further ones are subtracted at water's own chemical potential. The solute's conformation isn't searched again among the waters, so it may keep an inner hydrogen bond that they would really open. A free ligand, or an ion with only water's ligands, usually has the mean of two or three independent searches. Any CCSD(T) value with outer waters is ωB97M-V's, plus what CCSD(T) changes in the reaction without them, in which each proton is for this counted as H₃O⁺ less H₂O. There is none if a species has another form among the waters.", "free_energies": "All methods share the terms for nuclear motion: a rigid rotor with B3LYP-D4's unscaled harmonic vibrations, from differences of its forces, with Grimme's free-rotor entropy for modes under about 100 cm⁻¹. Small imaginary wavenumbers, which waters' nearly free turns often give, count as real. The terms include the spin's multiplicity and the symmetry number, which for a complex and its clusters is that of its donors on the nearest ideal polyhedron, halved if it's chiral and its ligand isn't. A linear complex has the whole molecule's, if that is larger. Other forms, conformers and orbital degeneracy aren't counted. Solutes are at 1 mol/L, and water is the pure liquid.", "stand_ins": "So it searched again, with a closed-shell element standing in for the centre, for the outer waters of [VO(OH)₃], and for the outer waters of [VO(C₂O₄)(OH)(H₂O)₂]. DFT relaxed both results with the real element, and the second was taken if it was clearly lower or a new form.", "energies": "Final energies are single points by PySCF, in the def2-TZVPD basis with density fitting, in SMD's continuum of water at 25 °C, with SMD18's radii for Br and I and at least 2 Å for each metal. Elements past Kr have def2's scalar-relativistic core potentials, and there is no other relativity, no spin–orbit coupling and no counterpoise correction. The second continuum is C-PCM, with 1.2 times the van der Waals radii (1.32 Å for H, and at least 2.4 Å for metals) and no surface tensions. The values in a vacuum are on the same structures. There most ions with two or more negative charges don't bind their last electrons, which only the basis holds in. CCSD(T) is a composite estimate of its basis limit in a vacuum, with ωB97M-V's solvation energy added: Hartree–Fock in quadruple zeta, MP2's correlation extrapolated from triple and quadruple zeta (both by PySCF), and Psi4's DLPNO-CCSD(T) less its local MP2 in triple zeta, with its normal cut-offs, but for a tight one on pairs and looser ones on triples. The bases are jun-cc-pV(n+d)Z for H, B to F and Al to Cl, cc-pwCVnZ for the d block, and aug-cc-pwCVnZ less its highest diffuse shell for the heavier p block, with core potentials from Cu on. The d block's outer cores and the heavier p block's d shells are correlated, and other cores are frozen. On 14 small reactions of ours, the local approximation was 0.014 eV (0.6% of their mean size) from canonical CCSD(T) on average, and at most 0.04 eV (3%), and bound every complex a little too weakly. The local approximation can err more for a metal's oxo ions than for other species. On seven such reactions it was within 0.04 eV of canonical CCSD(T) for four, and off by 1.0, 2.2 and 2.3 powers of ten for the rest, the last being for HMnO₄'s pKa with no outer waters, which it puts at −2.0 against the canonical −4.3 (about 50% off).", "water": "With outer waters, a water molecule's chemical potential is the step from (H₂O)₁₂ to (H₂O)₁₃, by the means of about 16 searches of each. Without them, it's that of one molecule in the continuum, at 55.34 mol/L.", "properties": "Charges, spins and Wiberg's bond orders are of ωB97M-V's orbitals in SMD, in intrinsic atomic orbitals that are built on the free atoms' Hartree–Fock orbitals. The frontier levels are that calculation's too, where the lowest empty one is often a diffuse state, and the dipole is about the centre of mass.", "tests": "Of 464 species that were searched again with twice the starts, 13 came out over 14 kJ/mol lower with outer waters, which is 2.5 powers of ten in a constant, and 13 as much higher. The largest fall was 25 kJ/mol. Of 925 searches of outer waters on ions that had several, 1 ended over 25 kJ/mol above their middle one, or the lower of two. Such a stray is left out, but wouldn't be noticed in a complex with a ligand, which nearly always has only one. In 189 reactions with no outer waters, ωB97M-V/def2-QZVPPD was 2.9 kJ/mol from the main method on average (4.2% of their free energies' mean size). In 189 reactions with no outer waters, ωB97M-V by Psi4 was 0.9 kJ/mol from the main method on average (1.3% of their free energies' mean size).", "runs": "The runs below include those on rival forms, whose warnings needn't apply to the forms that are used."}, "doubts": ["Some of these results are doubtful; see the notes after them."], "results": [{"model": "with 12 outer waters", "equation": "[VO(OH)₃] + C₂H₂O₄ ⇌ [VO(C₂O₄)(OH)(H₂O)₂]", "known_error": "We found too few measured constants of this sort to check it. As a rough guide, this is the check of our binding constants. Against 553 binding constants that were measured, or follow from measured constants, ωB97M-V's values with 12 outer waters were 2.5 powers of ten off on average (50% of their mean size), with a mean error of +1.8.", "scatter": "Independent searches of one solute's outer waters scatter by about 6 kJ/mol, which here is a standard deviation of about 1.4 in the value.", "log₁₀ K of exchange": {"ωB97M-V": 4.2, "PBE0-D3(BJ)": 2.6, "r²SCAN-D4": 4.1}}, {"model": "with no outer waters", "equation": "[VO(OH)₃] + C₂H₂O₄ ⇌ [VO(C₂O₄)(OH)(H₂O)₂]", "known_error": "We found too few measured constants of this sort to check it. As a rough guide, this is the check of our binding constants. Against 553 binding constants that were measured, or follow from measured constants, ωB97M-V's values with no outer waters were 9.3 powers of ten off on average (185% of their mean size), with a mean error of +9.3.", "log₁₀ K of exchange": {"ωB97M-V": -0.2, "PBE0-D3(BJ)": -1.0, "r²SCAN-D4": 1.7, "LC-ωPBE-D3(BJ)": -0.7}, "in_another_continuum": {"ωB97M-V in C-PCM": -1.3}}], "free_energy's_parts_kJ_per_mol": {"ωB97M-V energy in a vacuum": 37.4, "ωB97M-V SMD solvation": -87.0, "B3LYP-D4 nuclear motion, with spin and symmetry": 50.5, "total with no outer waters": 0.9, "ωB97M-V change to the model with outer waters": -24.6, "total with 12 outer waters": -23.8}, "species": [{"species": "[VO(OH)₃]", "spin": "singlet", "coordination_number": 4, "shape": "tetrahedral", "bonds_to_the_centre": [{"donor": "O", "B3LYP-D4_lengths_Å": [1.574], "ωB97M-V_bond_orders": [2.01]}, {"donor": "OH", "B3LYP-D4_lengths_Å": [1.775, 1.775, 1.775], "ωB97M-V_bond_orders": [0.94, 0.94, 0.94]}], "ωB97M-V_charges_e": {"V": 1.52, "OH, on average": -0.34, "O": -0.51}, "most_positive_proton": {"on": "O", "ωB97M-V_charge_e": 0.428, "B3LYP-D4_bond_length_Å": 0.973}, "ωB97M-V_levels_eV": {"highest filled": -11.411, "lowest empty": -0.117}, "ωB97M-V_dipole_D": 2.32, "ωB97M-V_SMD_solvation_energy_kJ_per_mol": -60.7, "CCSD_T1_diagnostic": 0.0321, "B3LYP-D4_zero_point_energy_kJ_per_mol": 111.6, "symmetry_number": 3, "searched": {"relaxations by the learned potential": 264, "constitutions ranked by DFT": 13, "forms that DFT began to relax": 6}, "other_forms": [{"form": "[VO(OH)₃(H₂O)]", "spin": "singlet", "shape": "trigonal bipyramidal", "donors": {"OH": 3, "O": 1, "H₂O": 1}, "free_energy_above_it_with_no_outer_waters_kJ_per_mol": {"ωB97M-V": 16.4, "PBE0-D3(BJ)": 20.6, "r²SCAN-D4": 14.8, "LC-ωPBE-D3(BJ)": 21.4}}], "its_clusters_with_outer_waters": [{"hydrogen_bonds_given_to_the_outer_waters": 3, "hydrogen_bonds_taken_from_them": 4, "ωB97M-V_charge_on_them_e": 0.18, "B3LYP-D4_bonds_to_the_centre_Å": {"O": [1.592], "OH": [1.748, 1.755, 1.789]}, "ωB97M-V_chemical_potential_less_that_with_no_outer_waters_kJ_per_mol": 8.9}, {"hydrogen_bonds_given_to_the_outer_waters": 3, "hydrogen_bonds_taken_from_them": 4, "ωB97M-V_charge_on_them_e": 0.18, "B3LYP-D4_bonds_to_the_centre_Å": {"O": [1.594], "OH": [1.754, 1.756, 1.773]}, "ωB97M-V_chemical_potential_less_that_with_no_outer_waters_kJ_per_mol": 7.7}]}, {"species": "C₂H₂O₄", "spin": "singlet", "the_ligands'_movable_protons_are_on": {"carboxyl O": 2}, "most_positive_proton": {"on": "O", "ωB97M-V_charge_e": 0.444, "B3LYP-D4_bond_length_Å": 0.978}, "ωB97M-V_most_negative_donor's_charge_e": -0.55, "ωB97M-V_levels_eV": {"highest filled": -10.83, "lowest empty": 0.26}, "ωB97M-V_dipole_D": 4.28, "ωB97M-V_SMD_solvation_energy_kJ_per_mol": -45.9, "CCSD_T1_diagnostic": 0.0162, "B3LYP-D4_zero_point_energy_kJ_per_mol": 126.8, "symmetry_number": 1, "searched": {"relaxations by the learned potential": 176, "constitutions ranked by DFT": 1, "forms that DFT began to relax": 4}, "its_clusters_with_outer_waters": [{"hydrogen_bonds_given_to_the_outer_waters": 2, "hydrogen_bonds_taken_from_them": 3, "ωB97M-V_charge_on_them_e": 0.19, "ωB97M-V_chemical_potential_less_that_with_no_outer_waters_kJ_per_mol": -1.9}, {"hydrogen_bonds_given_to_the_outer_waters": 2, "hydrogen_bonds_taken_from_them": 2, "ωB97M-V_charge_on_them_e": 0.16, "ωB97M-V_chemical_potential_less_that_with_no_outer_waters_kJ_per_mol": -6.9}, {"hydrogen_bonds_given_to_the_outer_waters": 2, "hydrogen_bonds_taken_from_them": 4, "ωB97M-V_charge_on_them_e": 0.23, "ωB97M-V_chemical_potential_less_that_with_no_outer_waters_kJ_per_mol": -8.8}]}, {"species": "[VO(C₂O₄)(OH)(H₂O)₂]", "spin": "singlet", "coordination_number": 6, "shape": "distorted octahedral", "opposite_each_other": ["H₂O and O", "H₂O and carboxyl O of C₂O₄", "OH and carboxyl O of C₂O₄"], "bonds_to_the_centre": [{"donor": "carboxyl O of C₂O₄", "B3LYP-D4_lengths_Å": [1.924, 1.973], "ωB97M-V_bond_orders": [0.58, 0.48]}, {"donor": "O", "B3LYP-D4_lengths_Å": [1.568], "ωB97M-V_bond_orders": [2.14]}, {"donor": "OH", "B3LYP-D4_lengths_Å": [1.774], "ωB97M-V_bond_orders": [1.07]}, {"donor": "H₂O", "B3LYP-D4_lengths_Å": [2.056, 2.318], "ωB97M-V_bond_orders": [0.35, 0.15]}], "ωB97M-V_charges_e": {"V": 1.49, "C₂O₄": -1.21, "H₂O, on average": 0.17, "OH": -0.25, "O": -0.37}, "most_positive_proton": {"on": "O", "ωB97M-V_charge_e": 0.455, "B3LYP-D4_bond_length_Å": 0.973}, "ωB97M-V_levels_eV": {"highest filled": -10.35, "lowest empty": -1.367}, "ωB97M-V_dipole_D": 17.57, "ωB97M-V_SMD_solvation_energy_kJ_per_mol": -193.6, "CCSD_T1_diagnostic": 0.029, "B3LYP-D4_zero_point_energy_kJ_per_mol": 246.6, "symmetry_number": 0.5, "searched": {"relaxations by the learned potential": 220, "constitutions ranked by DFT": 32, "forms that DFT began to relax": 9}, "other_forms": [{"form": "[VO(C₂O₄)(OH)(H₂O)]", "spin": "singlet", "shape": "trigonal bipyramidal", "donors": {"carboxyl O of C₂O₄": 2, "OH": 1, "O": 1, "H₂O": 1}, "free_energy_above_it_with_no_outer_waters_kJ_per_mol": {"ωB97M-V": 0.2, "PBE0-D3(BJ)": -4.4, "r²SCAN-D4": 3.9, "LC-ωPBE-D3(BJ)": -3.8}}, {"form": "[VO₂(C₂HO₄)(H₂O)₂]", "spin": "singlet", "shape": "octahedral", "donors": {"carboxyl O of C₂HO₄": 2, "H₂O": 2, "O": 2}, "the_ligands'_movable_protons_are_on": {"carboxyl O": 1}, "free_energy_above_it_with_no_outer_waters_kJ_per_mol": {"ωB97M-V": 9.1, "PBE0-D3(BJ)": 15.5, "r²SCAN-D4": 22.3, "LC-ωPBE-D3(BJ)": 8.3}}], "B3LYP-D4_harmonic_wavenumbers_cm⁻¹": "74 80 109 127 166 170 186 201 210 246 276 285 292 321 339 342 391 399 483 494 502 550 572 594 684 717 749 783 846 902 1070 1242 1355 1576 1586 1734 1762 3714 3734 3750 3790 3828", "B3LYP-D4_atoms_Å": "V 0.000 0.000 0.000; O -1.546 -0.958 -0.630; C -1.641 -2.246 -0.447; O -2.570 -2.946 -0.795; C -0.386 -2.796 0.289; O 0.455 -1.842 0.540; O -0.254 -3.973 0.569; O 1.115 -0.812 -1.863; O -0.253 1.376 -1.090; O -0.509 0.588 1.361; O 1.955 0.419 0.482; H 1.594 -1.648 -1.741; H -0.117 1.262 -2.049; H 2.170 0.440 1.431; H 1.723 -0.228 -2.344; H 2.644 -0.113 0.046", "forms_compared_with_outer_waters": {"about": "Each is from its own search, and as DFT left it. Their free energies are by ωB97M-V and the learned potential's vibrations, and are unsure by about 10 kJ/mol. ", "forms": [{"form": "[VO(C₂O₄)(OH)(H₂O)₂]", "spin": "singlet", "shape": "octahedral", "donors": {"carboxyl O of C₂O₄": 2, "H₂O": 2, "OH": 1, "O": 1}, "free_energy_kJ_per_mol": 0}, {"form": "[VO₂(C₂HO₄)(H₂O)₂]", "spin": "singlet", "shape": "octahedral", "donors": {"carboxyl O of C₂HO₄": 2, "H₂O": 2, "O": 2}, "the_ligands'_movable_protons_are_on": {"carboxyl O": 1}, "free_energy_kJ_per_mol": 19}]}, "its_clusters_with_outer_waters": [{"hydrogen_bonds_given_to_the_outer_waters": 5, "hydrogen_bonds_taken_from_them": 4, "ωB97M-V_charge_on_them_e": 0.31, "B3LYP-D4_bonds_to_the_centre_Å": {"carboxyl O of C₂O₄": [1.948, 2.002], "O": [1.58], "OH": [1.759], "H₂O": [1.98, 2.308]}, "ωB97M-V_chemical_potential_less_that_with_no_outer_waters_kJ_per_mol": -22.2}], "the_first_cluster's_B3LYP-D4_atoms_Å": "V 0.000 0.000 0.000; O -1.310 -0.625 -1.299; C -1.577 -1.892 -1.388; O -2.341 -2.407 -2.185; C -0.794 -2.710 -0.325; O -0.048 -1.960 0.405; O -0.917 -3.927 -0.230; O 1.433 -0.939 -1.547; O 0.380 1.497 -0.843; O -0.994 0.485 1.127; O 1.596 -0.005 1.171; H 2.156 -1.511 -1.178; H 0.999 1.508 -1.637; H 1.631 -0.670 1.954; H 1.876 -0.275 -2.111; H 2.530 0.082 0.795; O 1.637 2.222 2.913; H 1.501 1.469 2.296; H 0.746 2.463 3.211; O 4.069 0.285 0.366; H 4.632 0.398 1.148; H 4.116 1.145 -0.127; O -2.590 -1.574 2.573; H -2.135 -0.871 2.079; H -1.857 -2.094 2.974; O 3.545 -2.316 -0.564; H 3.929 -1.470 -0.254; H 3.339 -2.812 0.263; O 2.931 -3.622 1.813; H 2.673 -2.875 2.407; H 3.689 -4.050 2.239; O 3.885 2.632 -0.963; H 3.201 3.110 -0.420; H 4.615 3.253 -1.105; O 1.803 -1.554 3.187; H 0.963 -1.989 3.483; H 2.092 -0.928 3.898; O 1.793 3.639 0.432; H 1.158 3.026 0.009; H 1.834 3.315 1.357; O 2.539 0.444 4.889; H 3.494 0.538 5.031; H 2.299 1.166 4.263; O 0.445 -4.902 2.021; H -0.018 -4.627 1.199; H 1.359 -4.554 1.914; O -0.454 -2.982 3.701; H -0.175 -3.758 3.141; H -0.595 -3.333 4.593; O 2.227 1.437 -2.735; H 2.092 1.874 -3.589; H 2.933 1.940 -2.257"}], "notes_on_the_results": {"doubts": ["[VO(OH)₃]: CCSD's T1 diagnostic is large, at 0.032, so CCSD(T) is less sure than usual."]}, "run_times": ["a search by a learned potential (OrbMol-v2, with a cheap continuum), with single points by B3LYP-D4 in C-PCM water in PySCF, 3 runs (3 to 14 atoms): 18 to 107 s each on 8 vCPUs (AMD EPYC).", "relaxation of the likeliest forms by B3LYP-D4 in C-PCM water, in PySCF, 3 runs (3 to 11 atoms): 17 to 209 s each on 4 vCPUs (AMD EPYC).", "a search by a learned potential (OrbMol-v2, with a cheap continuum), with single points and forces by B3LYP-D4 in C-PCM water in PySCF (17 atoms): 186 s on 8 vCPUs (Intel Xeon).", "vibrations by B3LYP-D4 in C-PCM water, in PySCF, 4 runs (3 to 11 atoms): 5 to 234 s each on 4 vCPUs (AMD EPYC, Intel Xeon).", "def2-TZVPD single points in PySCF, in four functionals in SMD water, and in ωB97M-V also in C-PCM and a vacuum, 13 runs (3 to 19 atoms): 11 to 941 s each on 4 vCPUs (AMD EPYC, Intel Xeon).", "a search for forms with more bound waters by a learned potential (OrbMol-v2, with a cheap continuum), with single points by B3LYP-D4 in C-PCM water in PySCF, 2 runs (17 to 19 atoms): 71 to 75 s each on 8 vCPUs (AMD EPYC).", "a search of outer waters by a learned potential (OrbMol-v2, with a cheap continuum), 9 runs (44 to 52 atoms): 428 to 1,154 s each on 32 vCPUs (AMD EPYC, Intel Xeon).", "relaxation with outer waters by B3LYP-D4 in C-PCM water, in PySCF, 15 runs (44 to 52 atoms): 292 to 1,184 s each on 16 vCPUs (AMD EPYC, Intel Xeon).", "a search of outer waters by a learned potential (OrbMol-v2, with a cheap continuum), with a closed-shell stand-in for the centre, 6 runs (44 to 52 atoms): 882 to 1,537 s each on 32 vCPUs (AMD EPYC).", "def2-TZVPD single points in PySCF, in three functionals in SMD water, 7 runs (44 to 47 atoms): 649 to 1,018 s each on 16 vCPUs (AMD EPYC, Intel Xeon).", "vibrations with outer waters by B3LYP-D4 in C-PCM water, in PySCF, 7 runs (44 to 52 atoms): 1,257 to 2,658 s each on 32 vCPUs (AMD EPYC).", "a search by a learned potential (OrbMol-v2, with a cheap continuum), with single points and forces by B3LYP-D4 in C-PCM water in PySCF (22 atoms): 454 s on 16 vCPUs (AMD EPYC).", "relaxation of the likeliest forms by B3LYP-D4 in C-PCM water, in PySCF (19 atoms): 543 s on 8 vCPUs (AMD EPYC).", "vibrations by B3LYP-D4 in C-PCM water, in PySCF, 3 runs (13 to 16 atoms): 158 to 320 s each on 16 vCPUs (AMD EPYC).", "def2-TZVPD single points in PySCF, in three functionals in SMD water, 2 runs (52 atoms): 755 to 954 s each on 32 vCPUs (AMD EPYC)."]}